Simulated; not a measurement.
{"formula": "CsK4AgP2", "space_group": "P6_3/mmc", "property": "electric field gradients and quadrupole couplings", "method": {"name": "r²SCAN+rVV10", "program": "dft", "known_error": "In our tests on 74 crystals, 83 quadrupole couplings of various elements lay typically 10% from the measured ones, and within 25% four times in five, though small ones can be far off."}, "notes": ["The gradients are for atoms at rest. Vzz is the tensor's principal value of largest size. A coupling is the size of eQVzz/h, for the isotope's tabulated quadrupole moment Q (Stone, IAEA, INDC(NDS)-0833, 2021). A site's number counts its element's sites in the structure's order."], "caution": "The crystal's structure or ground state is in some doubt; see the notes after the results.", "structure": {"cell": {"a": 5.743, "c": 18.777}, "sites": [["Cs", "2c", "1/3", "2/3", 0.25], ["K", "4e", 0, 0, 0.1375], ["K", "4f", "1/3", "2/3", 0.0487], ["Ag", "2d", "1/3", "2/3", 0.75], ["P", "4f", "1/3", "2/3", 0.6206]], "relaxed_in": "r²SCAN+rVV10", "starting_structure": "a calculated one, made by putting other elements into a structure from the Materials Project or the Crystallography Open Database and relaxing it with the learned potential PET-OMat"}, "values": {"sites": {"Cs": {"Vzz_1e21_V_per_m2": 4.47, "asymmetry": 0.0, "isotope": "133Cs", "quadrupole_coupling_size_MHz": 0.37, "highest_NQR_line_MHz": 0.079}, "K1": {"Vzz_1e21_V_per_m2": 4.24, "asymmetry": 0.0, "Vzz_axis": "along c", "isotope": "39K", "quadrupole_coupling_size_MHz": 6.19, "highest_NQR_line_MHz": 3.09}, "K2": {"Vzz_1e21_V_per_m2": -0.66, "asymmetry": 0.0, "Vzz_axis": "along c (towards a neighbouring P)", "isotope": "39K", "quadrupole_coupling_size_MHz": 0.965, "highest_NQR_line_MHz": 0.483}, "Ag": {"Vzz_1e21_V_per_m2": -27.1, "asymmetry": 0.0}, "P": {"Vzz_1e21_V_per_m2": 2.1, "asymmetry": 0.0}}}, "ground_state": {"method": "r²SCAN+rVV10", "program": "dft", "energy_above_hull_meV_per_atom": 8, "magnetic_order": "none"}, "notes_on_the_results": {"notes": ["The remaining notes are on the crystal's structure and ground state.", "At its size, the gap in r²SCAN+rVV10 is typically 20 to 40% too narrow, by our tests, and can be under half the real one."]}, "run_times": {"this_property": ["r²SCAN+rVV10 single point with electric field gradients (16 atoms, 98 k-points): 42 s on 4 vCPUs (Intel Xeon)."]}}